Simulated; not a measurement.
{"formula": "BaSrPH", "space_group": "Amm2", "property": "band gap", "method": {"name": "HSE06, without phonons or spin–orbit coupling, but for the values that name the coupling", "program": "dft", "known_error": "In our tests on 150 semiconductors to which it gave 1 to 4 eV, HSE06 missed the measured gap by 0.3 eV on average, and was up to about 1 eV too narrow in ionic ones."}, "notes": ["Coordinates of k are in the reciprocal axes of the conventional cell."], "structure": {"cell": {"a": 5.023, "b": 4.378, "c": 9.899}, "sites": [["Ba", "2a", 0, 0, 0], ["Sr", "2b", 0.5, 0, 0.2767], ["P", "2b", 0.5, 0, 0.5771], ["H", "2a", 0, 0, 0.2998]], "relaxed_in": "r²SCAN+rVV10", "starting_structure": "a calculated one from the Alexandria database"}, "values": {"band_gap_eV": 1.83, "gap_type": "direct", "valence_top_at": "zone-boundary point k = (0, 0, 1)", "conduction_bottom_at": "zone-boundary point k = (0, 0, 1)", "least_direct_gap_eV": 1.83, "band_gap_with_spin_orbit_eV": 1.83}, "ground_state": {"method": "r²SCAN+rVV10", "program": "dft", "energy_above_hull_meV_per_atom": 72, "band_gap_eV": 1.45, "magnetic_order": "none"}, "notes_on_the_results": {"notes": ["Spin–orbit coupling doesn't change the gap in r²SCAN on this structure, and so is taken not to change HSE06's."]}, "run_times": {"this_property": ["HSE06 single point with band energies (4 atoms, 162 k-points, bands at 6 k-points): 16 s on 16 vCPUs (Intel Xeon).", "r²SCAN single point, 2 runs (4 atoms): 5 s (96 k-points) and 8 s (360 k-points) on 4 vCPUs (Intel Xeon).", "r²SCAN single point with band energies, 2 runs (4 atoms, 96 k-points): 8 s (bands at 9 k-points) and 10 s (bands at 98 k-points) on 4 vCPUs (Intel Xeon).", "r²SCAN+SOC single point with band energies (4 atoms, 96 k-points, with a search for the band edges over many further k-points): 8 s on 16 vCPUs (AMD EPYC).", "Together these used 8.5 vCPU-minutes.", "Of these, the runs added for a study of the band edges with spin–orbit coupling (methods run: r²SCAN, r²SCAN+SOC) used 4.2 vCPU-minutes.", "A calculation may also rest on runs that weren't added for it."]}}